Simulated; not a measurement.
{"property": "segregation of a dopant, solute or vacancy to a planar fault", "host": "Ru", "host_structure": "fcc", "fault": "coherent twin boundary on (1 1 1)", "guest": "P on a site of Ru", "series": ["Guests on sites of Ru at the coherent twin boundary on (1 1 1) in fcc Ru"], "definition": "A segregation energy is that of the cell with the guest at a site, less that with it at the reference, 8.7 Å from the fault's middle. A negative one means that the fault binds the guest.", "method": "r²SCAN, with plane waves and PAW, in a fixed periodic cell of 192 sites, in which the faults lie 17 Å apart and the guest 9.3 Å from its images. The learned potential PET-MAD, which knows no charge, relaxed 15 starts, with the guest or its neighbours pushed off each site. r²SCAN relaxed every atom, from each ideal site, keeping each start's symmetry. The plane waves faded out smoothly about a cutoff of 450 eV, with Gaussian smearing of 0.2 eV, and energies are taken to zero width. It was relaxed on 4×4×1 k-points, and its energy is on 7×7×2. The DFT code's search for lower electronic states ran on each final structure, on the coarser mesh, and included magnetic ones. PBEsol and RPBE repeated the main sites as single points on r²SCAN's structures, at 360 and 360 eV. The structures were scaled by 0.996 for PBEsol and 1.012 for RPBE, which brings the pure host to that functional's own volume. There is no spin–orbit coupling, and no vibration or temperature. Neighbours are listed out to 3.27 Å, or to 1.22 times the nearest one's distance if that is more.", "known_errors": "No segregation energy has been checked directly. The changes that they imply in an intrinsic fault's energy missed their check against four measured alloys of Cu and Ag, with 5 to 10% of solute: all fell, as measured, but the median error was 75% (8 mJ/m²), and the three of Cu fell too far. Wider or longer cells, or denser k-meshes, moved the energies of ten substitutional solutes in nonmagnetic elemental metals by 0.005 eV (5%) on average, and at most by 0.02. Larger cells weren't tried in compounds. A search with three times the starts and no symmetry changed one of 13 cases drawn at random, none of them an interstitial, by over 0.01 eV. That was Ni in TiN, by 0.06, which can leave its site in several directions. A metal's expansion is an estimate, corrected by the finer mesh's stress and a guessed stiffness, and can differ by 0.05 Å from its relaxed structure's.", "doubts": ["Some of these results are doubtful; see the notes after them."], "segregation_energy_on_the_site_nearest_the_fault's_middle_eV": {"r2SCAN": 0.085, "PBEsol": 0.06, "RPBE": 0.079}, "agreement": "The methods agree on the sign. They span 0.025, or 33% of their mean size.", "lowest_site_near_the_fault": {"height_ang": -4.36, "segregation_energy_eV": {"r2SCAN": -0.004, "PBEsol": -0.009, "RPBE": -0.006}}, "sites": [{"height_ang": 0.0, "segregation_energy_eV": {"r2SCAN": 0.085, "PBEsol": 0.06, "RPBE": 0.079}, "r2SCAN": {"without_the_guest": {"stacking": "hexagonal", "neighbours_ang": "6 Ru at 2.638, 6 Ru at 2.677", "bader_charge_e": 0.01}, "neighbours_ang": "6 Ru at 2.665, 6 Ru at 2.682", "move_off_the_site_ang": 0.0, "bader_charge_e": -0.39, "segregation_on_the_coarser_mesh_eV": 0.123}}, {"height_ang": -2.14, "segregation_energy_eV": {"r2SCAN": 0.213, "PBEsol": 0.192, "RPBE": 0.192}, "r2SCAN": {"without_the_guest": {"stacking": "cubic", "neighbours_ang": "3 Ru at 2.638, 6 Ru at 2.677, 3 Ru at 2.709", "bader_charge_e": 0.0}, "neighbours_ang": "3 Ru at 2.658, 3 Ru at 2.667, 6 Ru at 2.711", "move_off_the_site_ang": 0.06, "bader_charge_e": -0.4, "segregation_on_the_coarser_mesh_eV": 0.233}}, {"height_ang": -4.36, "segregation_energy_eV": {"r2SCAN": -0.004, "PBEsol": -0.009, "RPBE": -0.006}, "r2SCAN": {"without_the_guest": {"stacking": "cubic", "neighbours_ang": "3 Ru at 2.661, 6 Ru at 2.677, 3 Ru at 2.709", "bader_charge_e": -0.01}, "neighbours_ang": "3 Ru at 2.614, 6 Ru at 2.695, 3 Ru at 2.808", "move_off_the_site_ang": 0.09, "bader_charge_e": -0.4, "segregation_on_the_coarser_mesh_eV": -0.001}}, {"height_ang": -6.53, "segregation_energy_eV": {"r2SCAN": 0.115}, "r2SCAN": {"without_the_guest": {"stacking": "cubic", "neighbours_ang": "3 Ru at 2.661, 6 Ru at 2.677, 3 Ru at 2.682", "bader_charge_e": 0.01}, "neighbours_ang": "3 Ru at 2.662, 6 Ru at 2.697, 3 Ru at 2.711", "move_off_the_site_ang": 0.02, "bader_charge_e": -0.39, "segregation_on_the_coarser_mesh_eV": 0.084}}, {"height_ang": -8.72, "role": "the reference", "stands_at_eV": 0.0, "r2SCAN": {"without_the_guest": {"stacking": "cubic", "neighbours_ang": "6 Ru at 2.677, 6 Ru at 2.682", "bader_charge_e": 0.0}, "neighbours_ang": "12 Ru at 2.697", "move_off_the_site_ang": 0.0, "bader_charge_e": -0.41}}], "change_in_the_fault's_energy_for_each_percent_of_those_sites_mJ_per_m2": {"about": "It's an estimate for dilute guests spread at random, with no segregation. One part sums the energies on the 5 atomic planes of Ru nearest the fault, and is uncertain by about 14.8, from the reference alone. The other is from the fault's own stress, as each per cent changes the lattice by −0.026%, taken as alike along all axes.", "r2SCAN": 14.0, "its_parts": {"from_the_sites": 13.0, "from_the_lattice": 1.0}}, "relaxation_volume_at_the_reference_from_the_cell's_pressure_r2SCAN_ang3": -1.0, "clean_fault_r2SCAN": {"energy_mJ_per_m2": -252, "expansion_along_the_normal_ang": -0.04, "volume_for_each_site_ang3": 13.53}, "perfect_crystal_r2SCAN": {"space_group": "Fm-3m (225)", "unstrained_cell_to_which_the_indices_refer": {"a_ang": 3.786, "b_ang": 3.786, "c_ang": 3.786, "alpha": 90.0, "beta": 90.0, "gamma": 90.0}, "bulk_modulus_at_fixed_shape_and_sites_GPa": 332}, "structures_r2SCAN": {"about": "The atoms are those nearest the guest, in Å from it, with z along the fault's normal.", "cell_ang": [[8.031, -4.636, 0.0], [0.0, 9.273, 0.0], [0.0, 0.0, 34.883]], "at_a_height_of_0.0_ang": ["P 0.000 0.000 0.000", "Ru 1.320 2.316 0.000", "Ru 2.665 -0.015 0.000", "Ru -1.346 -2.301 0.000", "Ru 1.346 -2.301 0.000", "Ru -2.665 -0.015 0.000", "Ru -1.320 2.316 0.000", "Ru -1.359 0.784 -2.175", "Ru -1.359 0.784 2.175", "Ru 0.000 -1.569 -2.175", "Ru 0.000 -1.569 2.175", "Ru 1.359 0.784 -2.175", "Ru 1.359 0.784 2.175", "Ru -2.677 -1.546 -2.143", "Ru -2.677 -1.546 2.143", "Ru 2.677 -1.546 -2.143", "Ru 2.677 -1.546 2.143", "Ru 0.000 3.091 -2.143", "Ru 0.000 3.091 2.143", "Ru 4.012 0.777 -2.133", "Ru 4.012 0.777 2.133", "Ru -2.679 3.086 -2.133", "Ru -2.679 3.086 2.133", "Ru -1.334 -3.863 -2.133", "Ru -1.334 -3.863 2.133", "Ru 1.334 -3.863 -2.133", "Ru 1.334 -3.863 2.133", "Ru 2.679 3.086 -2.133", "Ru 2.679 3.086 2.133", "Ru -4.012 0.777 -2.133"], "at_the_reference": ["P 0.000 0.000 0.000", "Ru 1.349 0.779 -2.200", "Ru -1.349 -0.779 2.200", "Ru 1.349 -0.779 2.200", "Ru 0.000 -1.557 -2.200", "Ru 0.000 1.557 2.200", "Ru -1.349 0.779 -2.200", "Ru 1.350 2.337 0.000", "Ru 2.699 0.000 0.000", "Ru -1.350 -2.337 0.000", "Ru 1.350 -2.337 0.000", "Ru -2.699 0.000 0.000", "Ru -1.350 2.337 0.000", "Ru 2.672 1.543 2.186", "Ru -2.672 -1.543 -2.186", "Ru 0.000 -3.085 2.186", "Ru 2.672 -1.543 -2.186", "Ru -2.672 1.543 2.186", "Ru 0.000 3.085 -2.186", "Ru 1.332 0.769 4.360", "Ru -1.332 -0.769 -4.360", "Ru 0.000 -1.538 4.360", "Ru 1.332 -0.769 -4.360", "Ru -1.332 0.769 4.360", "Ru 0.000 1.538 -4.360", "Ru 4.015 2.318 0.000", "Ru 0.000 4.636 0.000", "Ru 4.015 -2.318 0.000", "Ru -4.012 -0.775 2.192", "Ru 2.678 3.087 -2.192"]}, "notes_on_the_results": {"doubts": ["The two farthest sites differ by 0.115 eV, or 54% of the largest energy near the fault, so the reference is that uncertain."]}, "run_times": ["r²SCAN relaxation of the perfect crystal, in the DFT code (1 atoms): 14 s on 8 vCPUs (AMD EPYC).", "r²SCAN relaxation of a fault, with single points of it and of the perfect crystal, in the DFT code (16 atoms): 452 s on 16 vCPUs (AMD EPYC).", "a search of a guest's sites and forms on the learned potential PET-MAD (192 atoms): 108 s on 16 vCPUs (AMD EPYC).", "r²SCAN runs of the wide cell without a guest, in the DFT code, 2 runs (192 atoms): 110 to 582 s each on 16 vCPUs (AMD EPYC, Intel Xeon).", "r²SCAN relaxation and single point of a guest at one site, in the DFT code, 5 runs (192 atoms): 1,944 to 6,206 s each on 32 vCPUs (AMD EPYC, AMD EPYC 9755, Intel Xeon).", "PBEsol search for the perfect crystal's volume, in the DFT code (1 atoms): 8 s on 8 vCPUs (AMD EPYC).", "PBEsol single points on r²SCAN's structures, in the DFT code, 4 runs (192 atoms): 1,414 to 2,538 s each on 16 vCPUs (AMD EPYC 9755, Intel Xeon 6975P-C, Intel Xeon Platinum 8375C).", "RPBE search for the perfect crystal's volume, in the DFT code (1 atoms): 7 s on 8 vCPUs (AMD EPYC).", "RPBE single points on r²SCAN's structures, in the DFT code, 4 runs (192 atoms): 875 to 4,364 s each on 16 vCPUs (Intel Xeon 6975P-C, Intel Xeon Platinum 8375C)."]}